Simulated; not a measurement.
{"formula": "La2Ni3SnGe4", "space_group": "P-4m2", "property": "optical response and colour of a metal", "method": {"name": "r²SCAN", "program": "dft", "known_error": "In our tests on 21 metals, its reflectance near 633 nm missed the measured one by 4 percentage points in the median, but by 19 to 28 in copper, TiN and AuAl₂, and in an earlier test by 38 in VN."}, "notes": ["The spectrum is that of independent particles, without local fields or spin–orbit coupling. The free electrons' damping isn't calculated, but taken as 0.1 eV. The transitions between bands are smeared by 0.1 eV, and their lifetimes, which would smooth peaks and dips, are left out.", "A reflectance is a flat surface's at normal incidence, and the colour is that of its mirror reflection in daylight. They and ε are means over polarisations. The film is free-standing and has that mean ε, and the sunlight is AM1.5G. The sphere is far smaller than the wavelength, and a value for a range is a mean over photon energy.", "r²SCAN misplaces the f levels of La, so the transitions from or to them are unreliable.", "The lowest plasmon is taken as the first energy at which ε₁ rises through zero with an ε₂ under 2, or under 5 if that zero is sharp. The strongest peak of energy loss can lie far higher. Over 8 eV ε₁ often grazes zero, so the plasmon can be many eV wide, and another zero could have counted. Its energy hasn't been tested against measurement."], "structure": {"cell": {"a": 4.236, "c": 10.318}, "sites": [["La", "2g", 0, 0.5, 0.2686], ["Ni", "1a", 0, 0, 0], ["Ni", "2g", 0, 0.5, 0.6127], ["Sn", "1b", 0.5, 0.5, 0], ["Ge", "1c", 0.5, 0.5, 0.5], ["Ge", "1d", 0, 0, 0.5], ["Ge", "2g", 0, 0.5, 0.8407]], "relaxed_in": "r²SCAN", "starting_structure": "a calculated one from the Alexandria database"}, "values": {"unscreened_plasma_energy_of_free_electrons_eV": 3.73, "least_unscreened_plasma_energy_over_polarisations_eV": 2.04, "polarisation_of_plasmon_and_onset": "across c", "lowest_plasmon_eV": 15.21, "interband_onset_eV": null, "reflectance_percent": {"450 nm": 49, "550 nm": 50, "633 nm": 53, "650 nm": 53}, "permittivity_at_633_nm": {"ε1": 1.2, "ε2": 20}, "interband_ε2": {"0.5 eV": 52, "0.75 eV": 36, "1 eV": 28, "1.25 eV": 28, "1.5 eV": 22, "2 eV": 20, "3 eV": 13, "5 eV": 12}, "colour_CIELAB": {"L*": 76, "a*": 1, "b*": 2, "C*": 3}, "sunlight_absorbed_by_an_opaque_piece_percent": 45, "daylight_through_a_10_nm_film_percent": 25, "width_of_hyperbolic_range_eV": 0.0, "absorption_of_a_small_sphere_in_water_um2_per_um3": {"400 to 700 nm": 15, "700 to 1350 nm": 5.6}, "mean_interband_ε2_from_800_to_2500_nm": 31}, "ground_state": {"method": "r²SCAN", "program": "dft", "energy_above_hull_meV_per_atom": 77, "magnetic_order": "none"}, "notes_on_the_results": {"notes": ["The free electrons' plasma energy is 3.73 eV (4.3 across c and 2.0 along c). The plasmon is given for light polarised across c, where the crystal conducts best. That polarisation's ε₁ first rises through zero at 1.49 eV, but with an ε₂ of 19 that is too damped to count as a plasmon. The lowest zero that is sharp, or has little loss, is the plasmon at 15.21 eV.", "For light polarised across c, the ε₂ of the transitions between bands is already over 1 at 0.3 eV, the lowest energy that is looked at, so no onset is given. A clear window, in which it stays under 1 just above the plasmon, is looked for only where the plasmon lies under 5 eV.", "The absorption of a small sphere of it in water has no strong, clear peak between 0.5 and 5 eV, but rises to 46 μm² per μm³ by 5 eV. The sphere's plasmon needs ε₁ near −3.5 and a small ε₂.", "From 0.65 eV to 1.48 eV, ε₁ is negative for one polarisation and positive for another, and that is the widest of several such stretches. But to count as hyperbolic it has to be larger in size than ε₂ in both, and no such range is 0.05 eV wide. Within that stretch it comes nearest at 0.88 eV, where ε is −18 + 35i across c and 19 + 31i along c."]}, "run_times": {"this_property": ["r²SCAN single point with independent-particle optics (10 atoms, 300 k-points, 75-point k-mesh for the optics, 168 bands, k·p interpolation between the k-points): 2.5 min on 4 vCPUs (Intel Xeon)."]}}